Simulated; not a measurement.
{"material": "Ta₅B₆ on BP(001)", "family": "metallic compounds on III–V and II–VI semiconductors", "design": {"semiconductor": "BP", "face": "(001)", "contact": "Ta5B6"}, "name": "Ta₅B₆ on BP(001)", "semiconductor": "BP", "semiconductor_face": "(001)", "contact": "Ta5B6", "contact_structure": "relaxed from COD 1511648", "contact_space_group": "Cmmm", "spin": "none, so any magnetic order is left out", "terminating_element": null, "segregated_element": null, "method": "Periodic cells of alternating semiconductor and contact, each with two interfaces and its own orientation of the contact, which takes the strain. The learned potential PET-MAD chose each cell's endings and arrangement. Our DFT code then relaxed all but the semiconductor's middle in r²SCAN (PAW, 480 eV). A barrier joins r²SCAN's Fermi level to the bulk's HSE06 band edges through the electrostatic potential in that middle, with spin–orbit coupling in the valence edge. It and the interface energy are means of the cell's two interfaces. The interface energy is against the bulk semiconductor and the strained contact, whose strain energy is the learned potential's, at the chemical potentials given, which are in the middle of any range that is left free, and against the pure element for any added atoms. That with no reservoir has each cell at the potentials that favour it least, of those that the two crystals allow. A relaxation has settled once its forces are under 0.12 eV/Å and the next step promises under 0.03 eV, or once they are under 0.35 eV/Å and two steps have gained under 0.03 eV.", "check_against_measurements": {"summary": "This method failed its comparison with measurements on such contacts. Against 47 published barriers of cleanly laid contacts on III–V crystals, nearly all pure metals and two on an antimony-covered face, it was 0.30 eV off (root mean square), and 0.19 eV too low on average. The difference between two contacts on one crystal was 0.22 eV off, which is worse than the 0.17 eV of predicting none, though the difference between two semiconductors under one metal did beat that. These compounds, the ordered alloys and interface energies are unchecked. So these values are this method's, and aren't known to be a real contact's.", "properties": {}}, "notes": ["with one cell, the barrier is that of the arrangement found, and another search could give a different one", "every interface is clean and at 0 K; the search lets the outer 3 to 4 Å of each crystal mix, which for a reactive metal can take up most or all of the contact, as that may be only 11 Å thick", "the search is short and can miss the lowest arrangement, and the barriers have no image lowering or band bending", "the k-mesh is shifted to leave out the zone's centre, so states at a band's very edge aren't sampled; a negative barrier means that the Fermi level lies in the band, and its size is rough", "VASP supplied the band edges' small steps from the k-mesh to the true extrema, and the spin–orbit shift"], "electron_barrier_eV": 1.36, "hole_barrier_eV": 0.59, "hse06_band_gap_eV": 1.95, "interface_energy_J_per_m2": 1.37, "interface_energy_with_no_reservoir_J_per_m2": 1.75, "values_are": "means over the cells", "cells_without_a_result": 0, "barrier_standard_error_eV": 0.14, "barrier_standard_error_is": "from the 0.14 eV by which such a contact's cells usually scatter", "chemical_potentials_against_the_elements_eV": {"B": -0.48, "P": -0.48, "Ta": -1.29}, "cells": [{"contact_face": "(010)", "contact_strains_percent": [1.9, -2.5], "area_angstrom2": 41.1, "formula": "B84P40Ta40", "electron_barrier_eV": 1.36, "hole_barrier_eV": 0.59, "interface_energy_J_per_m2": 1.37, "k_mesh": [4, 4, 1], "largest_force_eV_per_angstrom": 0.063, "relaxation_settled": true, "thickest_mixed_layer_angstrom": 0.0, "contact_atoms": 88, "contact_atoms_over_3.6_angstrom_from_the_semiconductors": 72, "structure_from_the_learned_potential": {"lattice_angstrom": [[6.409, 0.0, 0.0], [0.0, 6.409, 0.0], [-1.608, -1.6, 45.39]], "species": ["Ta", "Ta", "Ta", "Ta", "B", "B", "B", "B", "B", "B", "B", "B", "Ta", "Ta", "Ta", "Ta", "P", "P", "P", "P", "B", "B", "B", "B", "P", "P", "P", "P", "B", "B", "B", "B", "P", "P", "P", "P", "B", "B", "B", "B", "P", "P", "P", "P", "B", "B", "B", "B", "P", "P", "P", "P", "B", "B", "B", "B", "P", "P", "P", "P", "B", "B", "B", "B", "P", "P", "P", "P", "B", "B", "B", "B", "P", "P", "P", "P", "B", "B", "B", "B", "P", "P", "P", "P", "B", "B", "B", "B", "P", "P", "P", "P", "Ta", "Ta", "Ta", "Ta", "B", "B", "B", "B", "B", "B", "B", "B", "Ta", "Ta", "Ta", "Ta", "B", "B", "B", "B", "B", "B", "B", "B", "Ta", "Ta", "Ta", "Ta", "Ta", "Ta", "Ta", "Ta", "B", "B", "B", "B", "B", "B", "B", "B", "Ta", "Ta", "Ta", "Ta", "Ta", "Ta", "Ta", "Ta", "B", "B", "B", "B", "B", "B", "B", "B", "Ta", "Ta", "Ta", "Ta", "B", "B", "B", "B", "B", "B", "B", "B", "Ta", "Ta", "Ta", "Ta"], "cartesian_positions_angstrom": [[3.215, 1.6, -14.792], [0.01, 1.6, -14.792], [3.215, 4.804, -14.792], [0.01, 4.804, -14.792], [1.613, 3.202, -14.045], [1.613, 6.406, -14.045], [4.817, 3.202, -14.045], [4.817, 6.406, -14.045], [3.214, 3.202, -13.072], [0.01, 3.202, -13.072], [3.214, 6.407, -13.072], [0.01, 6.407, -13.072], [1.614, 1.602, -12.223], [4.819, 1.602, -12.222], [1.614, 4.806, -12.223], [4.819, 4.806, -12.222], [1.605, 3.206, -10.221], [1.605, 6.411, -10.221], [4.81, 6.411, -10.22], [4.81, 3.206, -10.22], [3.206, 3.205, -9.082], [6.412, 3.205, -9.082], [6.412, 6.41, -9.083], [3.206, 6.41, -9.083], [3.208, 4.808, -7.944], [6.41, 1.603, -7.944], [6.41, 4.808, -7.943], [3.208, 1.603, -7.943], [1.604, 1.604, -6.808], [1.605, 4.808, -6.808], [4.809, 4.808, -6.805], [4.809, 1.604, -6.805], [1.603, 0.001, -5.673], [1.603, 3.206, -5.673], [4.808, 0.001, -5.671], [4.808, 3.206, -5.671], [3.205, 3.205, -4.534], [3.205, 0.0, -4.534], [6.411, 3.205, -4.534], [6.411, 0.0, -4.534], [3.205, 4.807, -3.399], [3.205, 1.602, -3.399], [6.409, 4.807, -3.399], [6.409, 1.602, -3.399], [4.807, 1.602, -2.266], [4.807, 4.807, -2.266], [1.602, 1.602, -2.266], [1.602, 4.807, -2.266], [4.807, 3.205, -1.133], [4.807, 0.0, -1.133], [1.602, 3.205, -1.133], [1.602, 0.0, -1.133], [0.0, 0.0, 0.0], [0.0, 3.205, 0.0], [3.205, 0.0, 0.0], [3.205, 3.205, 0.0], [0.0, 1.602, 1.133], [0.0, 4.807, 1.133], [3.205, 1.602, 1.133], [3.205, 4.807, 1.133], [1.602, 4.807, 2.266], [1.602, 1.602, 2.266], [4.807, 4.807, 2.266], [4.807, 1.602, 2.266], [1.602, 0.0, 3.399], [1.602, 3.205, 3.399], [4.807, 0.0, 3.399], [4.807, 3.205, 3.399], [3.204, 3.206, 4.534], [3.204, 0.001, 4.534], [0.0, 3.205, 4.534], [-0.0, 0.0, 4.534], [3.205, 4.808, 5.671], [3.204, 1.603, 5.671], [-0.001, 4.807, 5.671], [-0.0, 1.602, 5.671], [4.807, 4.807, 6.805], [4.807, 1.601, 6.805], [1.602, 1.601, 6.805], [1.602, 4.808, 6.805], [4.805, 6.408, 7.942], [1.601, 6.408, 7.943], [1.601, 3.204, 7.94], [4.805, 3.204, 7.941], [3.203, -0.001, 9.079], [6.408, 6.41, 9.079], [3.203, 3.204, 9.078], [6.408, 3.205, 9.077], [3.202, 4.806, 10.216], [6.406, 4.806, 10.216], [6.406, 1.603, 10.216], [3.202, 1.602, 10.216], [1.602, 4.8, 12.197], [4.806, 1.595, 12.198], [4.807, 4.8, 12.198], [1.602, 1.595, 12.198], [6.406, 6.402, 13.029], [3.201, 3.198, 13.029], [6.406, 3.198, 13.029], [3.201, 6.402, 13.029], [1.598, 6.402, 13.933], [1.598, 3.198, 13.933], [4.802, 6.402, 13.933], [4.802, 3.198, 13.933], [6.405, 4.801, 14.854], [3.201, 4.801, 14.854], [6.405, 1.596, 14.854], [3.201, 1.596, 14.854], [1.599, 3.199, 15.738], [1.599, 6.403, 15.738], [4.803, 3.199, 15.738], [4.803, 6.403, 15.738], [6.407, 3.2, 16.717], [6.407, 6.404, 16.717], [3.203, 3.2, 16.717], [3.203, 6.404, 16.717], [1.601, 4.801, 17.442], [1.601, 1.596, 17.442], [4.806, 4.801, 17.442], [4.806, 1.596, 17.442], [6.409, 3.2, 19.255], [6.409, 6.405, 19.255], [3.204, 3.2, 19.255], [3.204, 6.405, 19.255], [1.602, 4.802, 19.992], [1.602, 1.598, 19.992], [4.806, 4.802, 19.992], [4.806, 1.598, 19.992], [6.41, 4.803, 21.042], [6.41, 1.599, 21.042], [3.205, 4.803, 21.042], [3.205, 1.599, 21.042], [1.603, 3.201, 21.777], [1.603, 6.405, 21.777], [4.808, 3.201, 21.777], [4.808, 6.405, 21.777], [6.411, 4.805, 23.588], [6.411, 1.6, 23.588], [3.206, 4.805, 23.588], [3.206, 1.6, 23.588], [1.604, 3.202, 24.316], [1.604, 6.407, 24.316], [4.808, 3.202, 24.316], [4.808, 6.407, 24.316], [6.41, 3.202, 25.291], [6.41, 6.407, 25.291], [3.205, 3.202, 25.291], [3.205, 6.407, 25.291], [4.808, 4.805, 26.18], [4.808, 1.601, 26.18], [1.603, 4.805, 26.18], [1.603, 1.601, 26.18], [6.411, 3.203, 27.068], [6.411, 6.408, 27.068], [3.206, 3.203, 27.068], [3.206, 6.408, 27.068], [4.81, 3.204, 28.044], [4.81, 6.408, 28.044], [1.605, 3.204, 28.044], [1.605, 6.408, 28.044], [6.413, 4.806, 28.768], [6.413, 1.601, 28.768], [3.208, 4.806, 28.768], [3.208, 1.601, 28.768]]}, "structure_relaxed_in_r2scan": {"lattice_angstrom": [[6.409, 0.0, 0.0], [0.0, 6.409, 0.0], [-1.609, -1.604, 45.422]], "species": ["Ta", "Ta", "Ta", "Ta", "B", "B", "B", "B", "B", "B", "B", "B", "Ta", "Ta", "Ta", "Ta", "P", "P", "P", "P", "B", "B", "B", "B", "P", "P", "P", "P", "B", "B", "B", "B", "P", "P", "P", "P", "B", "B", "B", "B", "P", "P", "P", "P", "B", "B", "B", "B", "P", "P", "P", "P", "B", "B", "B", "B", "P", "P", "P", "P", "B", "B", "B", "B", "P", "P", "P", "P", "B", "B", "B", "B", "P", "P", "P", "P", "B", "B", "B", "B", "P", "P", "P", "P", "B", "B", "B", "B", "P", "P", "P", "P", "Ta", "Ta", "Ta", "Ta", "B", "B", "B", "B", "B", "B", "B", "B", "Ta", "Ta", "Ta", "Ta", "B", "B", "B", "B", "B", "B", "B", "B", "Ta", "Ta", "Ta", "Ta", "Ta", "Ta", "Ta", "Ta", "B", "B", "B", "B", "B", "B", "B", "B", "Ta", "Ta", "Ta", "Ta", "Ta", "Ta", "Ta", "Ta", "B", "B", "B", "B", "B", "B", "B", "B", "Ta", "Ta", "Ta", "Ta", "B", "B", "B", "B", "B", "B", "B", "B", "Ta", "Ta", "Ta", "Ta"], "cartesian_positions_angstrom": [[3.212, 1.601, -14.832], [0.007, 1.601, -14.832], [3.212, 4.806, -14.832], [0.007, 4.806, -14.832], [1.609, 3.204, -14.043], [1.609, 6.408, -14.043], [4.814, 3.204, -14.043], [4.814, 6.408, -14.043], [3.211, 3.204, -13.093], [0.006, 3.204, -13.093], [3.211, 6.408, -13.093], [0.006, 6.408, -13.093], [1.609, 1.602, -12.209], [4.814, 1.602, -12.209], [1.609, 4.806, -12.209], [4.814, 4.806, -12.209], [1.603, 3.204, -10.214], [1.603, 6.408, -10.214], [4.808, 6.408, -10.214], [4.808, 3.204, -10.214], [3.205, 3.204, -9.081], [6.41, 3.204, -9.081], [6.41, 6.409, -9.081], [3.206, 6.408, -9.081], [3.205, 4.807, -7.943], [6.41, 1.602, -7.942], [6.41, 4.807, -7.943], [3.206, 1.602, -7.944], [1.603, 1.602, -6.807], [1.603, 4.807, -6.807], [4.808, 4.807, -6.808], [4.807, 1.602, -6.807], [1.603, -0.0, -5.672], [1.603, 3.204, -5.672], [4.808, -0.0, -5.672], [4.808, 3.204, -5.672], [3.205, 3.204, -4.536], [3.205, 0.0, -4.536], [6.41, 3.205, -4.536], [6.41, -0.0, -4.536], [3.205, 4.807, -3.399], [3.205, 1.602, -3.399], [6.409, 4.807, -3.399], [6.409, 1.602, -3.399], [4.807, 1.602, -2.266], [4.807, 4.807, -2.266], [1.602, 1.602, -2.266], [1.602, 4.807, -2.266], [4.807, 3.205, -1.133], [4.807, 0.0, -1.133], [1.602, 3.205, -1.133], [1.602, 0.0, -1.133], [0.0, 0.0, 0.0], [0.0, 3.205, 0.0], [3.205, 0.0, 0.0], [3.205, 3.205, 0.0], [0.0, 1.602, 1.133], [0.0, 4.807, 1.133], [3.205, 1.602, 1.133], [3.205, 4.807, 1.133], [1.602, 4.807, 2.266], [1.602, 1.602, 2.266], [4.807, 4.807, 2.266], [4.807, 1.602, 2.266], [1.602, 0.0, 3.399], [1.602, 3.205, 3.399], [4.807, 0.0, 3.399], [4.807, 3.205, 3.399], [3.204, 3.204, 4.534], [3.204, -0.0, 4.533], [-0.0, 3.204, 4.534], [-0.0, -0.001, 4.533], [3.204, 4.807, 5.668], [3.204, 1.602, 5.668], [-0.0, 4.806, 5.668], [-0.0, 1.601, 5.668], [4.807, 4.806, 6.801], [4.806, 1.601, 6.8], [1.602, 1.601, 6.8], [1.602, 4.806, 6.8], [4.806, 6.408, 7.935], [1.601, 6.408, 7.935], [1.601, 3.203, 7.934], [4.806, 3.204, 7.934], [3.203, -0.002, 9.07], [6.408, 6.408, 9.07], [3.204, 3.203, 9.069], [6.408, 3.203, 9.068], [3.203, 4.805, 10.199], [6.408, 4.805, 10.199], [6.408, 1.602, 10.199], [3.203, 1.601, 10.199], [1.601, 4.804, 12.196], [4.805, 1.599, 12.196], [4.805, 4.804, 12.196], [1.601, 1.599, 12.196], [6.407, 6.406, 13.045], [3.203, 3.201, 13.045], [6.407, 3.201, 13.045], [3.203, 6.406, 13.045], [1.6, 6.405, 13.945], [1.6, 3.201, 13.945], [4.805, 6.405, 13.945], [4.805, 3.201, 13.945], [6.407, 4.804, 14.853], [3.203, 4.803, 14.853], [6.407, 1.599, 14.853], [3.203, 1.599, 14.853], [1.601, 3.201, 15.751], [1.601, 6.406, 15.751], [4.805, 3.201, 15.751], [4.805, 6.406, 15.751], [6.408, 3.201, 16.737], [6.408, 6.406, 16.737], [3.203, 3.201, 16.737], [3.203, 6.406, 16.737], [1.601, 4.804, 17.458], [1.601, 1.599, 17.458], [4.806, 4.804, 17.458], [4.806, 1.599, 17.458], [6.408, 3.201, 19.264], [6.408, 6.406, 19.264], [3.204, 3.201, 19.264], [3.204, 6.406, 19.264], [1.601, 4.804, 19.996], [1.601, 1.599, 19.996], [4.806, 4.804, 19.996], [4.806, 1.599, 19.996], [6.409, 4.804, 21.058], [6.409, 1.599, 21.058], [3.204, 4.804, 21.058], [3.204, 1.599, 21.058], [1.602, 3.202, 21.791], [1.602, 6.406, 21.791], [4.806, 3.202, 21.791], [4.806, 6.406, 21.791], [6.409, 4.804, 23.599], [6.409, 1.6, 23.599], [3.204, 4.804, 23.599], [3.204, 1.6, 23.599], [1.602, 3.202, 24.305], [1.602, 6.406, 24.305], [4.807, 3.202, 24.305], [4.807, 6.406, 24.305], [6.409, 3.202, 25.302], [6.409, 6.406, 25.302], [3.205, 3.202, 25.302], [3.205, 6.406, 25.302], [4.807, 4.804, 26.205], [4.807, 1.6, 26.205], [1.602, 4.804, 26.205], [1.602, 1.6, 26.205], [6.409, 3.202, 27.087], [6.409, 6.407, 27.087], [3.205, 3.202, 27.087], [3.205, 6.407, 27.087], [4.807, 3.202, 28.074], [4.807, 6.407, 28.074], [1.603, 3.202, 28.074], [1.603, 6.407, 28.074], [6.409, 4.804, 28.798], [6.409, 1.6, 28.798], [3.205, 4.804, 28.798], [3.205, 1.6, 28.798]]}}], "notes_on_the_results": {"notes": ["the search could add or remove atoms at the chemical potentials given, as if from a reservoir, and the interface energy includes what that gained; had the two crystals been their only source, with pure elements left over, the same cells would give 1.75 J/m², or less if those elements reacted in turn"]}, "run_times": ["structure search with the learned potential PET-MAD, 2 runs (164 to 209 atoms): 1,054 to 1,373 s each on 16 vCPUs (AMD EPYC).", "r²SCAN relaxation in our DFT code (164 atoms): 67 s on 16 vCPUs (AMD EPYC).", "r²SCAN single point in our DFT code (164 atoms): 440 s on 16 vCPUs (Intel Xeon)."]}